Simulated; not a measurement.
{"formula": "Co3Ga", "space_group": "Fm-3m", "property": "surface energy and work function", "of": {"face": "(1 1 1)", "terminations": ["Ga, with Co at 0.82 Å beneath it as cut", "Co, with Co at 0.82 Å and Co at 1.64 Å beneath it as cut"]}, "method": {"name": "r²SCAN on a slab", "program": "dft", "known_error": "In our r²SCAN tests on four faces of Fe and Ni, work functions were 0.25 to 1.0 eV too low, and Fe's mean surface energy matched measurement; other magnets' are untested."}, "notes": ["The slab was started in the crystal's magnetic order, and no other was tried at the face.", "The surface stress is rough: in our test on one face of a metal, it went from 0.8 to 1.9 N/m with the mesh and the thickness.", "The moments are sizes, for each element's outermost atoms, however deep those lie. Each is within a sphere whose radius is about 0.4 of its atom's shortest bond, so a change in that bond at the face changes the value by that alone.", "The cut breaks 50.2 Co–Ga (2.46 to 2.84 Å) and 35.9 Co–Co (2.46 to 2.84 Å) bonds per nm², for the two new faces together.", "The slab's two sides differ, so its energy and stress are their means, and any pair of numbers is in the order of the terminations.", "The slab is bare and stoichiometric. A learned potential (PET-OMat) chose its cut and starting positions, from which r²SCAN relaxed it, with its middle held. A reconstruction may have been missed, and no other thickness was tried.", "The remaining notes are on the crystal's structure and ground state.", "r²SCAN puts the magnetic metals Cr, Fe and Co too low in energy beside many of their compounds, so one that has been made can seem unstable, most of all where that element is among its competing phases.", "r²SCAN can give a metal moments that are too large, or that the real one lacks, and can choose the wrong order."], "caution": "The crystal's structure or ground state is in some doubt; see the notes after the results.", "structure": {"cell": {"a": 5.674}, "sites": [["Co", "4a", 0, 0, 0], ["Co", "8c", 0.25, 0.25, 0.25], ["Ga", "4b", 0.5, 0.5, 0.5]], "relaxed_in": "r²SCAN", "starting_structure": "a calculated one from the Alexandria database", "slab": {"atoms": 16, "thickness_A": 13.1, "surface_cell": {"a": 4.01, "b": 4.01, "gamma": 120.0}}}, "values": {"mean_surface_energy_J_per_m2": 2.17, "work_function_eV": [4.45, 4.43], "mean_tensile_surface_stress_averaged_over_directions_N_per_m": 2.0, "outer_atoms_move_out_from_slab_middle_A": [{"Ga": -0.12}, {"Co": -0.15}], "moment_within_spheres_of_topmost_atoms_μB": [{"Co": 1.51}, {"Co": 2.02}], "their_moment_within_spheres_in_the_crystal_μB": [{"Co": 1.61}, {"Co": 1.61}]}, "ground_state": {"method": "r²SCAN", "program": "dft", "energy_above_hull_meV_per_atom": 11, "magnetic_order": "ferromagnetic"}, "notes_on_the_results": {"notes": ["Another cut of this face gives 2.22 J/m², as the mean of its two sides.", "Another cut of this face gives 2.23 J/m².", "The remaining notes are on the crystal's structure and ground state.", "Learned potentials relaxed some other structures of this formula and put them higher, and DFT didn't calculate them, so one may still be lower."]}, "run_times": {"this_property": ["The learned potential PET-OMat, first guess at the structure, which DFT may not use (4 atoms): 13 s on 4 vCPUs (AMD EPYC).", "The learned potential PET-OMat, screening and relaxations of candidate slabs, 3 runs (at most 96 atoms): from 29 s (1 face) to 77 s (7 faces) on 16 vCPUs, summing to 2.3 min.", "r²SCAN relaxation in a fixed cell, 6 runs (spin-polarised, cell with vacuum): from 43 s (16 atoms, 81 k-points, 5 steps) to 3.6 min (32 atoms, 54 k-points, 5 steps) on 16 vCPUs (Intel Xeon), summing to 10 min.", "r²SCAN single point, 8 runs (spin-polarised): from 35 s (16 atoms, 196 k-points, cell with vacuum) to 4.0 min (32 atoms, 112 k-points, cell with vacuum) on 16 vCPUs (Intel Xeon), summing to 18 min.", "r²SCAN single point, 3 runs (4 atoms, spin-polarised): from 82 s (3,920 k-points) to 4.6 min (4,508 k-points) on 4 vCPUs (Intel Xeon), summing to 9.2 min.", "Together these used 8.8 vCPU-hours.", "These runs were for 6 cuts of its faces together."]}}